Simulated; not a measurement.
{"formula": "BaSO3", "space_group": "Pm", "property": "spin–orbit splittings at the band edges", "method": {"name": "r²SCAN with spin–orbit coupling", "program": "dft", "known_error": "In our tests on 11 semiconductors with no atom heavier than tellurium, r²SCAN's split-off energies were typically 5% under the measured ones (in Carrier and Wei, arXiv:cond-mat/0403409), while its gaps are usually too narrow, and its spin splittings have had only one test against measurement (Sakano et al., arXiv:1205.3005)."}, "notes": ["The bands, and so the gap, were made self-consistent with spin–orbit coupling, with no atom moved.", "Coordinates of k are in the reciprocal axes of the conventional cell.", "The remaining notes are on the crystal's structure and ground state.", "The gap in r²SCAN is typically 20 to 30% too narrow, by our tests."], "caution": "The crystal's structure or ground state is in some doubt; see the notes after the results.", "values": {"r²SCAN_gap_without_the_coupling_eV": 4.98, "r²SCAN_gap_with_the_coupling_eV": 4.98, "valence_top_at": "zone-boundary point k = (0.5, 0.5, −0.5)", "conduction_bottom_at": "near k = (0.47, 0.01, −0.39)", "valence_spin_splitting_meV": 0, "valence_spin_splitting_coefficient_α_eV_Å": "under 0.05", "conduction_spin_splitting_meV": 1}, "structure": {"cell": {"a": 4.662, "b": 5.49, "c": 6.842, "beta": 107.72}, "sites": [["Ba", "1a", 0, 0, 0], ["Ba", "1b", 0.3023, 0.5, 0.5545], ["S", "1a", 0.7249, 0, 0.4558], ["S", "1b", 0.5004, 0.5, 0.0907], ["O", "1a", 0.3807, 0, 0.4061], ["O", "1b", 0.1924, 0.5, 0.1302], ["O", "2c", 0.4853, 0.279, 0.9504], ["O", "2c", 0.8289, 0.2204, 0.598]], "relaxed_in": "r²SCAN", "starting_structure": "a calculated one from the Alexandria database"}, "ground_state": {"method": "r²SCAN", "program": "dft", "energy_above_hull_meV_per_atom": 100, "magnetic_order": "none"}, "notes_on_the_results": {"notes": ["Without the coupling, neither edge is a threefold level that lies clear of the other bands, so no split-off energy is given.", "Spins at the valence edge: the band's two branches lie within 1 meV of each other. Near the zone-boundary point k = (0.5, 0.5, −0.5) they have no splitting that is linear in k, or one with a coefficient under 0.05 eV Å. The fit gives about 0.038, which is too small to be resolved here.", "Spins at the conduction edge: the band's two branches lie 1.2 meV apart. The edge lies 0.103 Å⁻¹ from the zone-boundary point k = (0.5, 0, −0.5), where time reversal makes them meet, and 1.4 meV lower than the band there. That is more than the splitting, so the edge has been moved by something else, and no linear coefficient describes it.", "The remaining notes are on the crystal's structure and ground state.", "Another structure of this formula, one from the Materials Project in space group P2_1/m, lies 14 meV per atom below the crystal."]}, "run_times": {"this_property": ["r²SCAN+SOC single point with band energies (10 atoms, 60 k-points, with a search for the band edges over many further k-points): 34 s on 16 vCPUs (AMD EPYC)."]}}